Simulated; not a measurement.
{"formula": "Sc11Nb3O24", "space_group": "P1", "property": "point defect", "of": {"defect": "Er on Sc's site", "site": ["Sc", "1a", 0.0427, 0.3941, 0.5692]}, "method": {"name": "HSE06 supercell at one k-point, with the atoms held where r²SCAN left them after a search in PBEsol, and corrected for its size, with the 4f electrons of Er held in the core, as many as Er³⁺ has", "program": "VASP 6.6.1, with our DFT code for the band gap and the permittivities, and pydefect 0.10.1 for the correction", "known_error": "This sort of defect wasn't checked systematically, but donors' levels deeper than 0.1 eV were 0.3 eV from measured ones on average, and anion vacancies' 0.5 eV; any level at which the 4f shell of Er gains or loses an electron is missing, and so is any charge that needs one."}, "notes": ["Charges from +2 to −2 were calculated, in a supercell of 228 atoms whose images lie 9.3 Å apart. There, at one mean-value k-point, away from Γ, VASP relaxed 18 defect structures with PBEsol, and then, with r²SCAN, the best at each charge that the defect held. A relaxation stops, often at its first step in the second functional, once it is predicted to gain under 4 meV more in the first or 8 meV in the second, and that gain is counted. One that runs out of steps may have up to 50 meV left. The size correction (after Kumagai and Oba) uses a static permittivity of 24 to 32 by axis. Of three sites it is on the one that is lowest at a charge of 0, by 0.00 and 0.04 eV in PBEsol. Its other charges were started only there, and on another site its levels may differ. Of the 22 sites that Sc has, only three were calculated.", "The 4f electrons of Er are held in the core, so any band edge, level or trapping that they would bring is left out.", "An electron that might trap itself beside it wasn't sought. This Er has no valence electron left to give once the defect's charge is 0, so at +2 the further holes are on the host's atoms. Only the nearest neighbours are listed, so longer bonds may be left out.", "In such a compound of Nb, HSE06's gap may be too wide as well as too narrow, and the levels' depths err with it.", "The remaining notes are on the crystal's structure and ground state.", "In a wide-gap oxide of Ti, V, Nb, Ta, Mo or W, the gap in r²SCAN is typically 0 to 15% below the measured edge of absorption, by our tests."], "caution": "Some of these results are doubtful; see the notes after them.", "structure": {"cell": {"a": 6.071, "b": 6.115, "c": 23.563, "alpha": 92.93, "beta": 92.93, "gamma": 99.26}, "sites": [["Sc", "1a", 0, 0, 0], ["Sc", "1a", 0.0055, 0.8263, 0.1546], ["Sc", "1a", 0.0232, 0.6618, 0.3032], ["Sc", "1a", 0.0427, 0.3941, 0.5692], ["Sc", "1a", 0.0479, 0.1536, 0.8674], ["Sc", "1a", 0.2276, 0.7498, 0.687], ["Sc", "1a", 0.234, 0.5146, 0.9823], ["Sc", "1a", 0.2733, 0.8998, 0.5533], ["Sc", "1a", 0.2733, 0.4138, 0.1175], ["Sc", "1a", 0.3013, 0.6387, 0.8267], ["Sc", "1a", 0.477, 0.0064, 0.9364], ["Sc", "1a", 0.4869, 0.7766, 0.2312], ["Sc", "1a", 0.5118, 0.5088, 0.4986], ["Sc", "1a", 0.5145, 0.1569, 0.8043], ["Sc", "1a", 0.5517, 0.6571, 0.3664], ["Sc", "1a", 0.7315, 0.2608, 0.1857], ["Sc", "1a", 0.7381, 0.0229, 0.4815], ["Sc", "1a", 0.7719, 0.4114, 0.0548], ["Sc", "1a", 0.8048, 0.1451, 0.326], ["Sc", "1a", 0.8108, 0.91, 0.6149], ["Sc", "1a", 0.9805, 0.5099, 0.4354], ["Sc", "1a", 0.9827, 0.2716, 0.7312], ["Nb", "1a", 0.2561, 0.2452, 0.2491], ["Nb", "1a", 0.2724, 0.0849, 0.404], ["Nb", "1a", 0.5113, 0.3189, 0.6517], ["Nb", "1a", 0.5437, 0.8928, 0.0755], ["Nb", "1a", 0.7535, 0.7491, 0.7492], ["Nb", "1a", 0.7675, 0.5817, 0.9041], ["O", "1a", 0.0245, 0.6197, 0.7584], ["O", "1a", 0.0499, 0.5076, 0.8791], ["O", "1a", 0.0536, 0.7042, 0.608], ["O", "1a", 0.0845, 0.3039, 0.0453], ["O", "1a", 0.1282, 0.1694, 0.172], ["O", "1a", 0.1532, 0.1177, 0.3217], ["O", "1a", 0.1628, 0.7614, 0.3865], ["O", "1a", 0.1593, 0.8335, 0.2342], ["O", "1a", 0.1938, 0.6028, 0.5061], ["O", "1a", 0.2252, 0.2024, 0.946], ["O", "1a", 0.2327, 0.407, 0.6796], ["O", "1a", 0.2357, 0.3003, 0.7982], ["O", "1a", 0.2945, 0.865, 0.0103], ["O", "1a", 0.2966, 0.9541, 0.8564], ["O", "1a", 0.3054, 0.7625, 0.1238], ["O", "1a", 0.3386, 0.536, 0.2941], ["O", "1a", 0.3734, 0.4078, 0.4135], ["O", "1a", 0.388, 0.0683, 0.4811], ["O", "1a", 0.4028, 0.0089, 0.6422], ["O", "1a", 0.4027, 0.3687, 0.5769], ["O", "1a", 0.4438, 0.8414, 0.7572], ["O", "1a", 0.4663, 0.6496, 0.9218], ["O", "1a", 0.4731, 0.4564, 0.1962], ["O", "1a", 0.4883, 0.555, 0.0481], ["O", "1a", 0.5304, 0.1952, 0.1043], ["O", "1a", 0.5327, 0.1291, 0.2585], ["O", "1a", 0.5559, 0.0115, 0.3788], ["O", "1a", 0.5919, 0.8156, 0.5481], ["O", "1a", 0.6299, 0.6677, 0.6707], ["O", "1a", 0.6456, 0.3273, 0.7331], ["O", "1a", 0.6525, 0.6142, 0.822], ["O", "1a", 0.6539, 0.2591, 0.8876], ["O", "1a", 0.6823, 0.0989, 0.0081], ["O", "1a", 0.6976, 0.9175, 0.1693], ["O", "1a", 0.7291, 0.71, 0.446], ["O", "1a", 0.7413, 0.8057, 0.296], ["O", "1a", 0.791, 0.3635, 0.505], ["O", "1a", 0.8019, 0.4606, 0.3561], ["O", "1a", 0.8102, 0.2613, 0.632], ["O", "1a", 0.8316, 0.0376, 0.7946], ["O", "1a", 0.852, 0.8461, 0.0719], ["O", "1a", 0.8632, 0.9067, 0.9145], ["O", "1a", 0.8897, 0.568, 0.9808], ["O", "1a", 0.9134, 0.488, 0.1365], ["O", "1a", 0.9455, 0.3479, 0.2563], ["O", "1a", 0.9725, 0.1528, 0.421], ["O", "1a", 0.9734, 0.9499, 0.6994], ["O", "1a", 0.998, 0.0534, 0.5482]], "relaxed_in": "r²SCAN", "starting_structure": "a calculated one from the Materials Project"}, "values": {"host_band_gap_eV": 4.52, "stable_charges": null, "transition_levels": [{"charges": "+2/0", "above_valence_band_eV": null, "below_conduction_band_eV": null}]}, "ground_state": {"method": "r²SCAN", "program": "our DFT code", "energy_above_hull_meV_per_atom": 12, "magnetic_order": "none"}, "notes_on_the_results": {"notes": ["VASP then ran HSE06 on three of the defect's structures and on the perfect cell, with the atoms held. Those are the states that were stable in r²SCAN or might become so, and the hybrid hasn't tested any other charge. The valence-band top is the perfect cell's highest level, moved by r²SCAN's step from its k-point to the true top, and the gap of 4.5 eV is HSE06's by our DFT code.", "The study in r²SCAN has these doubts. A hole traps itself beside it by 0.67 eV, and in the perfect crystal by 0.74 eV, so the defect hardly binds it, and the energy and levels at a charge of +1 aren't counted. Whether a charge more positive than 0 is stable isn't known, since that turns on an energy that this method can't give. The hybrid ran only on its structures, so a level beside a charge of +1 isn't settled here either.", "As the Fermi level rises through the gap, the defect's charge seems to go from +2 to 0. (+2/0) isn't settled, and came out 0.48 eV above the valence-band top and 4.05 eV below the conduction-band bottom. It takes more than one electron at once, but there the charge +1 lies 0.03 eV higher, so near that a negative U isn't shown. No negative state was found to be stable in the gap.", "Counting from the valence-band top, the study from r²SCAN's energies, in the same gap, has (+2/+1) unsettled at 0.05 eV; (+1/0) at 0.67 eV. That study's energy at a charge of +1 isn't plain r²SCAN's, whose self-interaction tends to spread a carrier. The trapped hole's energy is taken from its orbital, as calculated in the same structure without that carrier. Not all of that study's levels are settled.", "At a charge of 0, it has 7 O at 2.14 to 2.54 Å, where Sc had 6 O at 2.05 to 2.21 Å. At a charge of +2, it has 7 O at 2.12 to 2.44 Å, where Sc had 6 O at 2.05 to 2.21 Å, and lies 0.3 Å off the site, and one O atom has moved 0.8 Å off its site, and two O have formed a bond of 1.54 Å.", "At a charge of +2, HSE06 leaves a force of 0.9 eV/Å, net of any in the perfect cell, on an atom, so that state might gain up to some tenths of an eV by relaxing. With self-interaction taken out, the study in r²SCAN traps a hole 0.67 eV from the valence-band top, at a charge of +1. Methods can differ by half an eV or more on such a carrier, even on one structure.", "Another form of this crystal is 4 meV per atom lower, so this one may be unstable to a distortion that this supercell can't hold."]}, "run_times": {"this_property": ["Our DFT code, r²SCAN single point (76 atoms, 16 k-points): 23 s on 16 vCPUs (AMD EPYC).", "Our DFT code, HSE06 single point with band energies (76 atoms, 9 k-points, bands at 4 k-points): 12 min on 32 vCPUs (AMD EPYC).", "Our DFT code, r²SCAN single point with band energies (76 atoms, 30 k-points, bands at 4 k-points): 50 s on 16 vCPUs (AMD EPYC).", "Our DFT code, r²SCAN DFPT Γ-point phonons, permittivity and Born charges with their ground state (76 atoms, 16 k-points, further k-points of its own for the field's response): 90 min on 16 vCPUs (AMD EPYC).", "pydefect, finite-size charge corrections, 24 runs: 3 to 8 s each on 4 vCPUs, summing to 1.9 min.", "Its runs, timed or not, include those on the perfect crystal, and the semilocal search for the defect's structures."]}}